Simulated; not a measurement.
{"formula": "Ba2LaPdO6", "space_group": "Fm-3m", "property": "band gap", "method": {"name": "HSE06, without phonons or spin–orbit coupling", "program": "The DFT code, with its own PAW data", "known_error": "In our one test on a magnet of a 4d or 5d metal HSE06's gap was about 2 eV wider than the measured one, and in 44 magnetic insulators of 3d metals it missed by 0.7 eV on average."}, "notes": ["The remaining notes are on the crystal's structure and ground state.", "Without a U, r²SCAN can turn an insulating oxide or halide with moments into a metal.", "r²SCAN can give a metal moments that are too large, or that the real one lacks, and can choose the wrong order."], "caution": "Some of these results are doubtful; see the notes after them.", "structure": {"cell": {"a": 8.561}, "sites": [["Ba", "8c", 0.25, 0.25, 0.25], ["La", "4a", 0, 0, 0], ["Pd", "4b", 0.5, 0.5, 0.5], ["O", "24e", 0.2702, 0, 0]], "relaxed_in": "r²SCAN", "starting_structure": "a calculated one from the Alexandria database"}, "values": {"band_gap_eV": 0.47, "gap_type": null, "least_direct_gap_eV": null, "sizes_of_the_largest_moments_within_atomic_spheres_μB": {"Pd": 0.45}}, "ground_state": {"method": "r²SCAN", "program": "dft", "energy_above_hull_meV_per_atom": 58, "band_gap_eV": 0.0, "magnetic_order": "ferromagnetic"}, "notes_on_the_results": {"notes": ["By itself the majority spin has a gap of 3.61 eV, and the minority spin one of 0.47.", "The band edges were sought over the whole zone, but the least direct gap wasn't.", "HSE06's state is the lowest that the DFT code found in a search among other orbitals, spin states and valences, in the ground state's cell and magnetic order.", "It lies 19 meV per atom below the state that HSE06 reaches without a search, which has no gap.", "Its electrons have less symmetry than the structure, which wasn't relaxed in that state.", "A distortion would probably widen the gap.", "The search can miss a lower state, and doesn't try orders of the charges or orbitals that need a larger cell.", "The gap is from a k-mesh of 125 points, and changes by under 1% on one of 343.", "HSE06 can hold up moments and open a false gap in a compound of a 4d or 5d metal that is really a metal, as many ruthenates and molybdates are.", "The remaining notes are on the crystal's structure and ground state.", "The Pd ions lie on a symmetry axis and, by a rough count from the net moment, may have their d level partly filled. Uniform strains that split it led to no clearly lower state, but no run started from a Jahn–Teller distortion that alternates from ion to ion. So r²SCAN could have missed a gap that needs such a distortion, or an order of the orbitals or charges."]}, "run_times": {"this_property": ["HSE06 single point (10 atoms, 5×5×5 k-mesh, spin-polarised): 46 s on 16 vCPUs (Intel Xeon).", "HSE06 search for a lower state of the electrons (10 atoms, 5×5×5 k-mesh, spin-polarised): 17 min on 16 vCPUs (Intel Xeon).", "HSE06 single point with a search for the band edges (10 atoms, 5×5×5 k-mesh, spin-polarised): 42 s on 16 vCPUs (Intel Xeon).", "HSE06 single point with a search for the band edges, on a denser k-mesh (10 atoms, 7×7×7 k-mesh, spin-polarised): 2.2 min on 16 vCPUs (Intel Xeon).", "Together these used 5.6 vCPU-hours."]}}